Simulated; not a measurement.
{"formula": "PbBi6S10", "space_group": "R-3m", "property": "effective masses", "method": {"name": "r²SCAN+rVV10 without spin–orbit coupling or phonons, as the bare bands' conductivity masses, averaged over each edge's carriers at 300 K", "program": "The DFT code and BoltzTraP2 26.3.1"}, "notes": ["A carrier's mass is the harmonic mean over directions.", "The distance to the next band is the least at one k-point, among the states within 0.1 eV of the edge.", "A density-of-states mass gives the effective density of states at 300 K, and can lie under the conductivity mass where a band isn't parabolic.", "Spin–orbit coupling on its heavy atoms can change the masses markedly.", "Values are capped at 50 mₑ. A heavier mass is only rough, and the interpolation's noise can make it far too light.", "Coordinates of k are in the reciprocal axes of the conventional cell.", "The remaining notes are on the crystal's structure and ground state.", "The ground state's two gaps alone don't show whether spin–orbit coupling has inverted the bands.", "Without spin–orbit coupling, the gap in r²SCAN+rVV10 of a compound of Pb, Bi or Po can be far wider than the real one, as it is in PbTe and Bi₂Te₃.", "With spin–orbit coupling a gap in r²SCAN+rVV10 is usually too narrow, unless the bands are inverted, so it needn't be nearer the real one than the gap without."], "caution": "Some of these results are doubtful; see the notes after them.", "values": {"electron_mass_mₑ": 0.27, "electron_masses_by_direction_mₑ": {"in the ab plane": 0.18, "along c": "over 50"}, "electron_density_of_states_mass_mₑ": 0.45, "effective_density_of_conduction_states_at_300_K_per_cm3": 7.5e+18, "conduction_bottom_at": "zone-boundary point k = (0, 0, 1.5)", "distance_to_the_next_conduction_band_eV": 0.02, "hole_mass_mₑ": 0.98, "hole_masses_by_direction_mₑ": {"in the ab plane": 0.72, "along c": 3.8}, "hole_density_of_states_mass_mₑ": 0.85, "effective_density_of_valence_states_at_300_K_per_cm3": 2e+19, "valence_top_at": "zone-boundary point k = (0, 0, 1.5)", "distance_to_the_next_valence_band_eV": 0.03}, "structure": {"cell": {"a": 4.034, "c": 94.577}, "sites": [["Pb", "3a", 0, 0, 0], ["Bi", "6c", 0, 0, 0.2355], ["Bi", "6c", 0, 0, 0.2947], ["Bi", "6c", 0, 0, 0.4704], ["S", "6c", 0, 0, 0.0536], ["S", "6c", 0, 0, 0.1174], ["S", "6c", 0, 0, 0.1812], ["S", "6c", 0, 0, 0.3523], ["S", "6c", 0, 0, 0.4161]], "relaxed_in": "r²SCAN+rVV10", "starting_structure": "a guess, made by putting other elements into another crystal's structure, and relaxing or resizing it with learned potentials"}, "ground_state": {"method": "r²SCAN+rVV10", "program": "dft", "energy_above_hull_meV_per_atom": 31, "magnetic_order": "none"}, "notes_on_the_results": {"notes": ["Electrons, whose edge lies at the zone-boundary point k = (0, 0, 1.5): 0.18 mₑ in the ab plane and 1400 along c, with a harmonic mean of 0.27. Their density-of-states mass, with all bands and valleys, is 0.45 mₑ. At the edge's own wavevector, the next band lies 0.03 eV higher. Among the states within 0.1 eV of the edge, that vertical distance falls to about 0.02 eV.", "Spin–orbit coupling may invert these bands, which would make these masses false."], "on_the_method": {"known_error": "Spin–orbit coupling takes much of this crystal's gap, so these masses can be far off, which our tests don't cover."}}, "run_times": {"this_property": ["r²SCAN+rVV10 single point with band energies, 6 runs (17 atoms, 64 k-points): from 9 s (bands at 16 k-points) to 61 s (bands at 320 k-points) on 16 vCPUs, summing to 2.8 min.", "BoltzTraP2, band interpolation and Boltzmann transport (17 atoms, 7 bands, 449 irreducible k-points): 9 s on 4 vCPUs (AMD EPYC).", "Together these used 45 vCPU-minutes."]}}